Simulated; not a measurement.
{"formula": "EuGeSbO6", "space_group": "P312", "property": "Mössbauer parameters", "of": {"nucleus": "151Eu"}, "method": {"name": "r²SCAN", "program": "dft", "known_error": "In our tests its isomer shifts missed 26 measured ones by 1.3 mm/s on average, of a range of 14."}, "notes": ["The parameters are for atoms at rest. Velocities are for the γ ray of 21.54 keV. The coupling is eQVzz, for the ground level's tabulated quadrupole moment Q of +903 mb (Stone, IAEA, INDC(NDS)-0833, 2021).", "The isomer shift is against EuF₃, from the density at the nucleus by a straight line that is fitted to the measured shifts of 26 sites. It spreads the shifts of Eu(II) about half as widely again as they are measured. For Eu(III) it has held only in oxides and a fluoride. Beside Cl and Br, r²SCAN left that ion partly divalent, and its shift 4 mm/s too low. We haven't compared this nucleus's calculated couplings with measured ones.", "Spin–orbit coupling is left out, which can move the gradients at and beside Eu and Sb. In our tests it moved some heavy elements' by next to nothing, and Bi's in Bi₂Se₃ by over half.", "The gradients are those of the magnetic state, whose order, uneven filling of the orbitals or slight distortion can give a site a gradient or an asymmetry that the structure's symmetry forbids.", "The line was fitted to shifts from −13.6 to +0.8 mm/s, so one outside that range may be further off.", "The remaining notes are on the crystal's structure and ground state.", "r²SCAN puts Eu's filled 4f levels too high, which narrows the gap of a compound of divalent Eu or closes it, and its volume can be 5% too small. It also binds trivalent Eu too weakly, by about 0.6 eV for each Eu atom beyond its usual error, in our test against measurement.", "Beside the open 4f shell of trivalent Ce, Eu or Yb, the gap in r²SCAN usually opens at the 4f levels, and was 4 to 8 times too narrow in our tests on five oxides.", "r²SCAN can choose the wrong magnetic order, or give one to a crystal that really has none."], "caution": "The crystal's structure or ground state is in some doubt; see the notes after the results.", "values": {"sites": {"Eu": {"isomer_shift_mm_per_s": 1.4, "quadrupole_coupling_mm_per_s": null}}}, "structure": {"cell": {"a": 5.097, "c": 5.025}, "sites": [["Eu", "1a", 0, 0, 0], ["Ge", "1d", "1/3", "2/3", 0.5], ["Sb", "1f", "2/3", "1/3", 0.5], ["O", "6l", 0.0118, 0.3737, 0.7137]], "relaxed_in": "r²SCAN", "starting_structure": "a guess, made by putting other elements into another crystal's structure, and relaxing or resizing it with learned potentials"}, "ground_state": {"method": "r²SCAN", "program": "dft", "energy_above_hull_meV_per_atom": 0, "magnetic_order": "ferromagnetic", "kind_of_order_is_decided_in_this_method": false}, "notes_on_the_results": {"notes": ["At Eu the calculation gives a quadrupole coupling eQVzz of −10.28 mm/s, from Vzz = −8.18 at 49° to its shortest bond (to O) and η = 0.61, with Vzz in 10²¹ V/m².", "No quadrupole coupling is given as a value, since the f shell isn't half full, and this calculation can't be relied on for which of its orbitals are filled.", "No hyperfine field is given, since in our tests at Eu and Gd its contact part was 3 to 8 times the whole measured field.", "The remaining notes are on the crystal's structure and ground state.", "Its Eu has a moment of about 6 μB, which marks it as trivalent, or nearly so. The real trivalent ion has no moment in its ground state, since its orbital moment, which is left out here, cancels its spin. r²SCAN also puts its one empty majority-spin 4f level at or just above the Fermi level, which closes any real gap or makes it far too narrow.", "The magnetic order is undecided, since the lowest states are too close to rank with confidence.", "A distortion to a lower symmetry strains the crystal by up to 0.6% and shifts atoms by up to 0.01 Å, which is averaged out in the structure that is given."]}, "run_times": {"this_property": ["r²SCAN single point with electric field gradients (9 atoms, 360 k-points, spin-polarised): 80 s on 16 vCPUs (Intel Xeon)."]}}